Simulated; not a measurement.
{"formula": "VIrGa", "space_group": "P-62m", "property": "Bader charges", "method": {"name": "r²SCAN, with Bader's analysis of the density", "program": "our DFT code", "known_error": "In our tests on over 100 crystals, our DFT code's and VASP's mean charges of an element differed by 0.01 e in the median, and by about 0.3 e at most, in perchlorates, where our DFT code's match a calculation with all the electrons."}, "notes": ["Sites are numbered by element in the order of the structure's list, and are given only where an element's atoms differ by 0.05 e or more.", "A Bader charge is not an oxidation state: in a salt it's usually smaller, and in an alloy it also counts how the atoms share the space.", "Our own script averages the atoms' charges, and gives any maximum of the density on a bond between two like atoms of a non-metal or metalloid to those atoms.", "Electrons between the atoms, as in an electride, count as an atom's unless the density has a maximum there.", "The values leave out spin–orbit coupling."], "caution": "The crystal's structure or ground state is in some doubt; see the notes after the results.", "values": {"mean_charges_e": {"V": 1.15, "Ir": -1.42, "Ga": 0.27}, "charges_of_unlike_sites_e": {"Ir1": -1.37, "Ir2": -1.45}, "mean_basin_volumes_Å3": {"V": 10.0, "Ir": 19.8, "Ga": 12.5}}, "structure": {"cell": {"a": 7.208, "c": 2.814}, "sites": [["V", "3f", 0.365, 0, 0], ["Ir", "1a", 0, 0, 0], ["Ir", "2d", "1/3", "2/3", 0.5], ["Ga", "3g", 0.7015, 0, 0.5]], "relaxed_in": "r²SCAN", "starting_structure": "a calculated one from the Open Quantum Materials Database"}, "ground_state": {"method": "r²SCAN", "program": "our DFT code", "energy_above_hull_meV_per_atom": 2, "magnetic_order": "antiferromagnetic"}, "notes_on_the_results": {"notes": ["The remaining notes are on the crystal's structure and ground state.", "Only some starts reach its moments, and DFT often gives such a metal moments that the real one lacks, so this one's may not be real."]}, "run_times": {"this_property": ["Our DFT code, r²SCAN single point with Bader charges (18 atoms, 480 k-points, spin-polarised): 4.2 min on 16 vCPUs (AMD EPYC)."]}}